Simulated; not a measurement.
{"formula": "HoPdSb", "space_group": "F-43m", "property": "refractive index and optical absorption", "method": {"name": "r²SCAN by independent particles, moved to HSE06's gap, without excitons, local fields, phonons or spin–orbit coupling", "program": "our DFT code", "known_error": "We have no test with 4f electrons held in the core, and in our tests on 54 other crystals with direct gaps over 1.2 eV, it missed the refractive index measured below the gap by 3% on average."}, "notes": ["The 4f electrons of Ho are held in the core, so every transition from or to them is missing, and the real crystal can absorb light below these onsets.", "The onsets share the error of HSE06's gap. In our tests on nine compounds of Pd, Pt or Ir without moments, none an oxide, fluoride or chloride, HSE06 missed the measured gap by 0.3 eV on average, either way.", "Coordinates of k are in the reciprocal axes of the conventional cell.", "The remaining notes are on the crystal's structure and ground state.", "Ho is calculated as trivalent, with its 4f electrons held in the core, so their moment and levels are left out. Its PAW file is pslibrary's, regenerated with an added f projector that was set by agreement with VASP.", "The ground state's values with spin–orbit coupling are our DFT code's without it, plus the changes that VASP finds in r²SCAN, since our DFT code can't add it with our PAW files that hold 4f electrons in the core."], "caution": "Some of these results are doubtful; see the notes after them.", "structure": {"cell": {"a": 6.536}, "sites": [["Ho", "4a", 0, 0, 0], ["Pd", "4c", 0.25, 0.25, 0.25], ["Sb", "4b", 0.5, 0.5, 0.5]], "relaxed_in": "r²SCAN", "starting_structure": "a calculated one from the Open Quantum Materials Database"}, "values": {"refractive_index_at_long_wavelengths": 3.88, "electronic_permittivity": 15.1, "refractive_index_at_589_nm": 4.39, "abbe_number": null, "onset_of_direct_absorption_at_1_per_μm_eV": 1.31, "onset_above_band_gap_eV": 0.88, "onset_of_direct_absorption_at_10_per_μm_eV": 1.41, "direct_absorption_at_589_nm_per_μm": 30, "efficiency_of_an_ideal_solar_cell_0.5_μm_thick_by_direct_absorption_percent": 5.5}, "ground_state": {"method": "r²SCAN", "program": "our DFT code", "energy_above_hull_meV_per_atom": 0, "magnetic_order_without_4f_moments": "none"}, "notes_on_the_results": {"notes": ["Every transition is moved up by 0.20 eV, which makes the least direct gap 1.31 eV, as in HSE06. The band gap in HSE06 is 0.43 eV, and without phonons nothing is absorbed between the two.", "The transition across r²SCAN's least direct gap, at a point near k = (0.09, 0.04, 0), is allowed: its Kane energy 2|p|²/m is 2.34 eV, as a mean over polarisations. Another strong transition lies only 0.10 eV higher, and isn't counted.", "Up to 8 eV, the mean ε₂, smoothed by 0.1 eV, has peaks of 17 at 2.5 eV, 16 at 4.5 eV, 11 at 5.6 eV and 9.4 at 6.6 eV.", "Light of 589 nm lies above the direct gap, so the index there is the real part of a complex one, which we haven't tested and which can change fast with the wavelength. The index doesn't rise from 656 nm to 486, where it is 4.45 and 4.00, so it has no Abbe number.", "Sunlight (AM1.5G) offers 66.8 mA/cm² above the band gap of 0.43 eV, of which a film 500 nm thick on a mirror, with no reflection at its front, absorbs 35.6 by direct transitions. With only the radiative loss of a perfect absorber with that gap, a film's efficiency would be 5.5%. With so indirect a gap a real film also absorbs with a phonon's help, as silicon does, and could be far more efficient.", "Spin–orbit coupling, which is left out, narrows the least direct gap by an estimated 0.10 eV, and may move the onsets by as much.", "The remaining notes are on the crystal's structure and ground state.", "Only estimates put some other structures of this formula higher, so one may still be lower. They rest partly on stored DFT results in VASP's r²SCAN, shifted by a fit to the scale of our DFT code's r²SCAN, and partly on structures that a learned potential relaxed, and DFT didn't.", "Without spin–orbit coupling, a narrow gap in r²SCAN of a compound of Sb, Te, Hg or Tl can be too wide as well as too narrow."]}, "run_times": {"this_property": ["Our DFT code, HSE06 single point with band energies (3 atoms, 6×6×6 k-mesh, bands at 1 k-point): 17 s on 16 vCPUs (Intel Xeon).", "Our DFT code, r²SCAN single point with independent-particle optics (3 atoms, 8×8×8 k-mesh, 46 bands, k·p interpolation between the k-points): 25 s on 4 vCPUs (Intel Xeon).", "Our DFT code, r²SCAN single point with independent-particle optics (3 atoms, 8×8×8 k-mesh, 1 k-point for the optics, 16 empty bands): 11 s on 4 vCPUs (Intel Xeon).", "Together these used 6.9 vCPU-minutes."]}}